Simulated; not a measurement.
{"formula": "La6RhBi2", "space_group": "P-62m", "property": "orbital make-up of the electronic states", "method": {"name": "r²SCAN+rVV10, with Löwdin's projections of the states", "program": "our DFT code", "known_error": "In our tests on 61 crystals, our DFT code and VASP agreed within 0.05 eV on a centre and 1 point on a share nine times in ten, but another choice of orbitals often changes a share by 10 to 60% of itself, and typically moves a centre by 0.1 eV, or by 0.3 for an early metal's d and 0.7 for a metal's p."}, "notes": ["Our DFT code projects the states on free atoms' orbitals, made orthogonal by Löwdin's method, and our own script averages over energy, so counts and shares are approximate.", "A shell's centre is the mean energy of the middle 80% of its filled states, over all its element's atoms, and its marks are the means around their 10% and 90% points. Its count includes its share of the bonds, so a formally empty shell has one too.", "Energies are from the Fermi level, and states are counted down to −12 eV, or −17 for La 5d, Bi 6s and Bi 6p. A shell may have gaps between its marks, so its centre is a mean and needn't be a level. Weight in a distant band can pull a mark far out, and the centre too.", "Densities of states are of both spins, and are converged to about 5%, except beside narrow peaks and in dips. Those at the Fermi level are averaged over about 0.1 eV, so beside a steep edge they take in its tail.", "The rest of the states lies in shells that aren't named, such as most elements' outer s, or in no orbital, as between the atoms. Most metals' empty p shells aren't projected on, so their neighbours' counts and shares take in part of that weight.", "The d shell of La is wide enough to take in part of the neighbours' states, so its weight in the filled states and at the Fermi level can be too high.", "The f shell of La is empty in the free atom, so its count is mixed in from other states, and its weight in the filled states and at the Fermi level depends much on the projection.", "These states are calculated without spin–orbit coupling, which would split Bi 6p.", "The remaining notes are on the crystal's structure and ground state.", "r²SCAN+rVV10 can give a metal moments that are too large, or that the real one lacks, and can choose the wrong order."], "caution": "The crystal's structure or ground state is in some doubt; see the notes after the results.", "structure": {"cell": {"a": 8.852, "c": 4.236}, "sites": [["La", "3f", 0.4096, 0, 0], ["La", "3g", 0.7644, 0, 0.5], ["Rh", "1a", 0, 0, 0], ["Bi", "2d", "1/3", "2/3", 0.5]], "relaxed_in": "r²SCAN+rVV10", "starting_structure": "a calculated one from the Alexandria database"}, "values": {"filled_shells": {"La 5d": {"electrons_per_atom": 2.2, "centre_eV": -1.6, "lower_mark_eV": -4.0, "upper_mark_eV": -0.2}, "La 4f": {"electrons_per_atom": 0.1, "centre_eV": -1.41, "lower_mark_eV": -2.9, "upper_mark_eV": -0.2}, "Rh 4d": {"electrons_per_atom": 8.3, "centre_eV": -2.54, "lower_mark_eV": -3.0, "upper_mark_eV": -1.9}, "Bi 6s": {"electrons_per_atom": 1.6, "centre_eV": -10.88, "lower_mark_eV": -11.1, "upper_mark_eV": -10.5}, "Bi 6p": {"electrons_per_atom": 3.5, "centre_eV": -2.53, "lower_mark_eV": -3.4, "upper_mark_eV": -1.3}}, "states_at_the_fermi_level_per_eV_per_atom": 0.83, "mean_states_per_eV_per_atom_in_ranges_from_the_fermi_level": {"−1.5 to 0 eV": 0.73, "−0.3 to 0 eV": 0.82, "0 to 0.3 eV": 0.97, "0 to 1.5 eV": 1.24}, "shares_at_the_fermi_level_percent": {"La 5d": 75, "La 4f": 7, "Rh 4d": 3, "Bi 6p": 3, "the rest": 12}, "states_at_the_fermi_level_per_eV_per_atom_of_its_element": {"La 5d": 0.94, "La 4f": 0.083, "Rh 4d": 0.24, "Bi 6s": 0.014, "Bi 6p": 0.11}}, "ground_state": {"method": "r²SCAN+rVV10", "program": "our DFT code", "energy_above_hull_meV_per_atom": 41, "magnetic_order": "ferromagnetic", "kind_of_order_is_decided_in_this_method": false}, "notes_on_the_results": {"notes": ["Within 1.5 eV of the Fermi level the density of states, per eV and atom and averaged over about 0.1 eV, is highest (1.97) at the upper end of that range. Within 1.5 eV of the Fermi level it is lowest (0.25) at −1.25 eV.", "The remaining notes are on the crystal's structure and ground state.", "The magnetic order is undecided, since the lowest states are too close to rank with confidence.", "In its magnetic order, a distortion strains the crystal by up to 0.6% and shifts atoms by up to 0.07 Å, which is averaged out in the structure that is given."]}, "run_times": {"this_property": ["Our DFT code, r²SCAN+rVV10 single point with density of states, 3 runs (9 atoms, 1,296-point k-mesh for the density of states, spin-polarised): from 4.1 min to 20 min (both of those: 637 k-points) on 16 vCPUs, summing to 33 min."]}}